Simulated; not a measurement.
{"formula": "LiGdO2", "space_group": "Pnma", "property": "relaxed structure and formation energy", "method": {"name": "r²SCAN", "program": "dft", "known_error": "On oxides and halides in our tests, it missed measured formation enthalpies by 0.07 eV per atom and volumes by 1% on average. Its competing phases and elements may have used any of our builds. Put on one zero, their energies agreed within 0.13 meV per atom in nine of ten, but about one magnetic run in fifty ended in another state."}, "notes": ["A learned potential took the relaxation's first steps, and DFT finished it. No distortion of lower symmetry was looked for, except any that an order of spins or orbitals brings, so the crystal may be unstable against one.", "The hull is built from a list of measured and predicted phases of these elements, in the same method. Most of those were relaxed by a learned potential and then loosely by DFT, which in a few left the potential's cell as it was.", "A label such as O1 counts that element's sites, in the structure's order.", "The formation energy is relative to bcc Li, ferromagnetic hcp Gd and O₂ molecules.", "The gap in r²SCAN is typically 20 to 30% too narrow, by our tests.", "r²SCAN can choose the wrong magnetic order, or give one to a crystal that really has none."], "structure": {"cell": {"a": 11.358, "b": 3.429, "c": 5.306}, "sites": [["Li", "4c", 0.0646, 0.25, 0.096], ["Gd", "4c", 0.3595, 0.25, 0.045], ["O", "4c", 0.0269, 0.25, 0.7448], ["O", "4c", 0.2019, 0.25, 0.2994]], "relaxed_in": "r²SCAN", "before_relaxation": {"source": "a calculated one from the Materials Project", "space_group": "Pnma", "cell": {"a": 11.353, "b": 3.426, "c": 5.302}, "sites": [["Li", "4c", 0.065, 0.25, 0.0979], ["Gd", "4c", 0.3598, 0.25, 0.0477], ["O", "4c", 0.026, 0.25, 0.7462], ["O", "4c", 0.2022, 0.25, 0.3023]]}}, "values": {"formation_energy_eV_per_atom": -3.07, "energy_above_hull_meV_per_atom": 0, "cohesive_energy_eV_per_atom": 5.89, "band_gap_eV": 4.67, "gap_is_direct": false, "least_direct_gap_eV": 4.71, "density_g_per_cm3": 6.3, "volume_Å3_per_atom": 12.92, "magnetic_order": "antiferromagnetic", "kind_of_order_is_decided_in_this_method": true, "net_moment_μB_per_formula_unit": 0.0, "dimensions_of_bonding": 3, "is_polar": false, "nearest_neighbours_Å": {"Li–O": 1.9, "Gd–O": 2.24}, "neighbours": {"Li": "4 O (1 at 1.90, 1 at 1.91 and 2 at 2.18 Å, the nearest two 138° apart) [LiO₄ tetrahedron, uneven bonds, angles 100 to 138°]", "Gd": "6 O at 2.24 to 2.45 Å [GdO₆ octahedron, angles 82 to 99°]", "O1": "3 Li (1 at 1.91 and 2 at 2.18 Å) and 3 Gd (2 at 2.39 and 1 at 2.45 Å)", "O2": "1 Li at 1.90 Å and 3 Gd (1 at 2.24 and 2 at 2.26 Å)"}, "shortest_distances_of_other_pairs_Å": {"Li–Li": 2.48, "Li–Gd": 3.01, "Gd–Gd": 3.43}, "lowest_mixture_of_other_formulas": [{"formula": "Gd2O3", "space_group": "Ia-3", "share_of_atoms": 0.625, "formation_energy_eV_per_atom": -3.722, "structure_is_from": "the Materials Project"}, {"formula": "Li2O", "space_group": "Fm-3m", "share_of_atoms": 0.375, "formation_energy_eV_per_atom": -1.982, "structure_is_from": "the Materials Project"}], "energy_above_that_mixture_meV_per_atom": -1}, "notes_on_the_results": {"notes": ["Through its 4 O, Li shares edges with 2 Li and 3 Gd, and corners with 2 Li (Li–O–Li 104°) and 6 Gd. Through its 6 O, Gd shares edges with 3 Li and 4 Gd, and corners with 6 Li and 4 Gd (Gd–O–Gd 126°).", "Another structure of this formula, one from the Materials Project in space group P2_1/c, lies 12 meV per atom above the crystal.", "The relaxed crystal is itself among the listed phases, one from the Materials Project, and the Materials Project or the COD lists a sample in its space group.", "The band gap is indirect, from a point near k = (0, 0.08, 0.22) to Γ. The least direct gap lies at Γ. Here k is in the reciprocal axes of the conventional cell."]}, "run_times": {"relaxation_and_ground_state": ["r²SCAN single point, 8 runs (16 atoms, spin-polarised): from 13 s to 21 s (both of those: 48 k-points, light settings) on 4 vCPUs (AMD EPYC), summing to 2.4 min.", "r²SCAN single point, 11 runs (spin-polarised): from 7 s (32 atoms, 24 k-points, light settings) to 24 s (16 atoms, 216 k-points) on 16 vCPUs (AMD EPYC), summing to 2.3 min.", "r²SCAN relaxation (16 atoms, 48 k-points, spin-polarised, 7 steps): 13 s on 16 vCPUs (AMD EPYC).", "r²SCAN single point with band energies, 3 runs (16 atoms, 216 k-points, spin-polarised): from 17 s (bands at 6 k-points) to 32 s (bands at 77 k-points) on 16 vCPUs (AMD EPYC), summing to 74 s.", "Together these used 69 vCPU-minutes."]}}